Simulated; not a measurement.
{"formula": "Ag2SnSeS2", "space_group": "Cmc2_1", "property": "spin–orbit splittings at the band edges", "method": {"name": "r²SCAN with spin–orbit coupling", "program": "dft", "known_error": "In our tests on 11 semiconductors with no atom heavier than tellurium, r²SCAN's split-off energies were typically 5% under the measured ones (in Carrier and Wei, arXiv:cond-mat/0403409), while its gaps are usually too narrow, and its spin splittings have had only one test against measurement (Sakano et al., arXiv:1205.3005)."}, "notes": ["The bands, and so the gap, were made self-consistent with spin–orbit coupling, with no atom moved.", "Coordinates of k are in the reciprocal axes of the conventional cell.", "The remaining notes are on the crystal's structure and ground state.", "r²SCAN+rVV10 puts Cu's and Ag's filled d levels too high, so such a compound's gap is typically 0.6 to 1.1 eV too narrow, and can close."], "caution": "Some of these results are doubtful; see the notes after them.", "structure": {"cell": {"a": 12.282, "b": 7.174, "c": 6.843}, "sites": [["Ag", "8b", 0.1741, 0.1448, 0], ["Sn", "4a", 0, 0.3286, 0.4623], ["Se", "4a", 0, 0.3274, 0.845], ["S", "8b", 0.164, 0.1797, 0.3644]], "relaxed_in": "r²SCAN+rVV10", "starting_structure": "a calculated one from the Alexandria database"}, "values": {"r²SCAN_gap_without_the_coupling_eV": 0.46, "r²SCAN_gap_with_the_coupling_eV": 0.44, "valence_top_at": "near k = (0, 0.01, 0)", "conduction_bottom_at": "near k = (0, 0.01, 0)", "valence_spin_splitting_meV": 5, "valence_spin_splitting_coefficient_α_eV_Å": 0.22, "conduction_spin_splitting_meV": 3, "conduction_spin_splitting_coefficient_α_eV_Å": 0.32}, "ground_state": {"method": "r²SCAN+rVV10", "program": "dft", "energy_above_hull_meV_per_atom": 40, "magnetic_order": "none"}, "notes_on_the_results": {"notes": ["r²SCAN's gap with the coupling, 0.44 eV, is well under HSE06's with spin–orbit coupling, 1.04, which can make the spin splittings many times too large.", "Without the coupling, the valence edge at Γ has three levels within 205 meV. With it, the second pair of levels there lies 29 meV lower than the first, and the third 210 meV lower. The closest fit to one threefold level has a split-off energy of 32 meV. That doesn't count as a value, since unrelated levels can fit so small an energy by chance.", "Without the coupling, the conduction edge isn't a threefold level that lies clear of the other bands, so it gets no split-off energy.", "Spins at the valence edge: the band's two branches lie 4.8 meV apart. The edge lies 0.014 Å⁻¹ from Γ, where time reversal makes them meet, and 1.7 meV higher than the band there. Near Γ they part by 2αk, with a linear coefficient α of 0.22 eV Å along [0 1 0] and next to nothing across it. The spins keep mostly to one axis, along [1 0 0]. Their component along it makes up 100% of their squared length, with each direction of k weighted by its splitting squared.", "Spins at the conduction edge: the band's two branches lie 2.9 meV apart. The edge lies 0.005 Å⁻¹ from Γ, where time reversal makes them meet, and under 1 meV lower than the band there. Near Γ they part by 2αk, with a linear coefficient α of 0.32 eV Å along [0 1 0], 0.09 along [1 0 0], and next to nothing at right angles to both. The spins keep mostly to one axis, along [1 0 0]. Their component along it makes up 93% of their squared length, with each direction of k weighted by its splitting squared."]}, "run_times": {"this_property": ["r²SCAN single point, 2 runs (12 atoms): 19 s (36 k-points) and 24 s (128 k-points) on 4 vCPUs.", "r²SCAN single point with band energies (12 atoms, 96 k-points, bands at 92 k-points): 50 s on 16 vCPUs (Intel Xeon).", "r²SCAN single point with band energies (12 atoms, 96 k-points, bands at 4 k-points): 37 s on 4 vCPUs (Intel Xeon).", "r²SCAN+SOC single point with band energies (12 atoms, 60 k-points, with a search for the band edges): 6.7 min on 16 vCPUs (AMD EPYC).", "Together these used 2.1 vCPU-hours."]}}